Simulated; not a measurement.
{"formula": "Ag2In2SeS3", "space_group": "C2", "property": "electronic permittivity and Born charges", "method": {"name": "HSE06 perturbation theory, with the ions held, on the structure from r²SCAN+rVV10", "program": "dft", "known_error": "In our tests of HSE06 on 19 crystals without moments, the electronic permittivity was typically 2% from the measured one, and at worst 35% too low."}, "notes": ["The structure's stability wasn't tested in HSE06.", "The remaining notes are on the crystal's structure and ground state.", "r²SCAN+rVV10 puts Cu's and Ag's filled d levels too high, so such a compound's gap is typically 0.6 to 1.1 eV too narrow, and can close."], "caution": "Some of these results are doubtful; see the notes after them.", "values": {"electronic_permittivity": null, "refractive_index": null, "principal_refractive_indices": null, "birefringence": null, "reflectance_below_the_gap": null, "electronic_polarisability_Å3_per_formula_unit": null, "electronic_permittivity_tensor": null, "born_charges_e": null}, "structure": {"cell": {"a": 12.831, "b": 5.874, "c": 5.975, "beta": 117.36}, "sites": [["Ag", "4c", 0.1349, 0, 0.865], ["In", "4c", 0.1249, 0.4865, 0.3767], ["Se", "2a", 0, 0.746, 0], ["S", "2b", 0, 0.2497, 0.5], ["S", "4c", 0.2479, 0.2333, 0.2634]], "relaxed_in": "r²SCAN+rVV10", "starting_structure": "a calculated one from the Open Quantum Materials Database"}, "ground_state": {"method": "r²SCAN+rVV10", "program": "dft", "energy_above_hull_meV_per_atom": 7, "magnetic_order": "none"}, "notes_on_the_results": {"notes": ["The numbers that follow are only as calculated, and are too unsure to count as results. The response to a field didn't converge with the k-points of our usual mesh, and no finer one was run.", "Electronic permittivity ε∞, with the ions held: 6.03 along b, and from 5.96 to 6.10 in the plane of a and c, with a mean of 6.03. Well below the gap and above the vibrations, the mean gives a refractive index of 2.456, and the birefringence is 0.028.", "Born charges in e, as means over directions: Ag +1.14, In +2.88, Se −1.79 (principal values −2.46, −1.61 and −1.30), S1 −2.09 (principal values −2.85, −1.89 and −1.54), S2 −2.08 (principal values −2.84, −1.90 and −1.51).", "Where the gap without exact exchange is narrow or closed, as it is here, HSE06's electronic permittivity can be far off."]}, "run_times": {"this_property": ["HSE06 single point (8 atoms, 48 k-points): 49 s on 16 vCPUs (AMD EPYC).", "HSE06 DFPT permittivity and Born charges with their ground state (8 atoms, 48 k-points): 18 min on 16 vCPUs (AMD EPYC).", "Together these used 5.0 vCPU-hours."]}}